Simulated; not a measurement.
{"film": "NiAl", "face": "NiAl(110)", "precursor": "NiCp(NO)", "co_reactants": ["AlCl3", "H2"], "abbreviations": {"CpH": "cyclopentadiene, C5H6", "Cp": "cyclopentadienyl, C5H5"}, "about": "A calculated cycle of thermal atomic layer deposition (ALD), in growth on one face of the film itself, so it says nothing of nucleation on another material. Its values are calculated, and use a measurement only where they say so. The precursor and the process may never have been tried, and volatility wasn't calculated. * marks an adsorbed species, (g) a gas and (s) a solid. Formulas show which atoms are joined, and no multiple bonds.", "caveat": "In rev-vdW-DF2's tests of this slab with Cl, CO and an adatom, a finer k-mesh than the energies' moved an energy of adsorption by up to 0.02 eV (1.2%), a wider cell (where the site was the same) by 0.01 eV (1.1%), and more held layers by 0.04 eV (2.9%), where the percentages are of those energies' mean size.", "series": ["Thermal ALD on NiAl(110) with AlCl3 and then H2, in which the metal's precursor changes", "Thermal ALD on NiAl(110) from NiCp(NO), in which the co-reactant changes", "Thermal ALD from NiCp(NO) and AlCl3 and then H2, in which the film or its face changes"], "conditions": "NiCp(NO) at 10 Pa for 2 s, then AlCl3 at 100 Pa for 10 s, then H2 at 100 Pa for 10 s, each followed by 5 s in vacuum. Single AlCl3 units are in equilibrium with larger molecules, which are taken to land as such units with no barrier.", "method": {"slab": "The slab was cut from the crystal at rev-vdW-DF2's lattice (a = 2.881 Å), and is 6.2 Å thick, with its lowest 50% of atoms held and Al and Ni outermost. In rev-vdW-DF2 it had the lowest surface energy of 8 endings of 5 low-index faces that aren't polar, each in its smallest cell, at chemical potentials midway between those of the film's equilibria with its two neighbouring solids.", "dft": "Plane-wave PAW DFT in our DFT code. Each adsorbed fragment and each step was calculated alone on a slab about 11 to 14 Å wide. Learned potentials proposed poses and paths, and rev-vdW-DF2 gave the structures and the adsorbates' harmonic vibrations. r²SCAN+rVV10, optB88-vdW and RPBE are single points on those. optB88-vdW is close kin to rev-vdW-DF2, so their agreement shows little. RPBE has no dispersion, and can leave a molecule unbound on those structures, which acts as a false barrier to its landing, so its kinetics means little for bulky precursors.", "network": "The steps were listed by rule: the loss of each ligand, the scissions of small fragments, chosen transfers of H and of ligands, and the ways to volatile products. A step outside that list may be faster. A metal complex or silane that any of our cycles doses is taken only in the pose in which it lands, even where a step makes it on the face. Some have a form that is lower by 0.2 to about 2 eV, so such a step can be far too slow. A larger ligand breaks down only by the one or two routes that a rough search with the learned potential PET-MAD found easiest, and takes H in one order. That choice matters: for one Ru precursor, adding other cycles' carbon fragments cut the growth 7 to 600 times, and the precursor's own deposition thousands of times. The co-reactant by itself runs on all this cycle's steps, which depend on the precursor's ligands, so its own deposit, and whether growth counts as self-limited, can differ greatly between cycles on one face.", "rates": "Harmonic transition-state theory, on the adsorbates' own modes less a saddle's lowest, with those under 50 cm⁻¹ raised to that, and ideal gases with their full entropy. There's no tunnelling, and equivalent paths count once. Diffusion and a molecule's landing in its adsorbed state are assumed to have no barrier. An atom joins or leaves a solid, with no barrier, as a bare adatom. On a flat face a lone one usually lies well above the solid, so the last ligand may leave more easily at a real step or island. A metal atom can also do so with one of the face's O, as at a kink, and in a further run with one halogen. Either can give etching, which may or may not be real. Where DFT's layers of a compound film's own elements, or of Al or Zn, gather into islands, atoms also pass straight between those and the solids, which can speed etching as well as growth, though a step's values are a lone adatom's. Other atoms first have to leave theirs.", "simulation": "Our own mean-field rate equations, with 15 sites a nm² and nothing fitted to measurements, ran from the clean face for up to 100 cycles. Residues can go on building up for thousands, so even a growth that isn't marked as still changing may later fall, or stop. By-products never return, one with a metal, Si or B but no C or H leaves no faster than its vapour pressure in that functional allows (where it isn't also a reactant, and the calculated solids and 100 Pa of O2 can make it up; RPBE's is often many powers of ten above the others', and can give false etching), and the face keeps its structure. In a cycle, residues stay on top and block the face, and a solid that their chemical potentials favour is only noted. The precursor was also run by itself, on the steps that all its cycles on this face share, and once more with its metal's carbides, nitrides, oxides and phosphides free to grow and one atomic layer of the film within reach. Any carbon of its own can also become graphite, with no barrier, in a third such run, and in no other. In those three its own O, and its N except on a nitride, are crowded as its other fragments are. No other solid has a surface of its own, so the model can miss the growth of an oxide that ends a real window. The cycles ended sooner only where they repeated exactly, or were very slow to integrate. Any others are marked as still changing if their deposit varied by over 5% plus 0.005 atoms a nm² in the last 30, unless they swing. A swing's mean can depend on the time steps. The metal and each calculated compound of the film's two elements can grow, with no barrier to nucleation or to mixing, though a bare metal atom reaches a compound only through its pure solid, and one atomic layer of the earlier film can react in each cycle, or in the whole of a reactant's run by itself. Many windows rest on that depth. Bare foreign adatoms that are under 1e-20 a site name no solid, unless the face also holds islands of them, or bare carbon chains.", "crowding": "A fragment's binding weakens as in DFT's layers of it, or of one with the same two or more atoms other than H, and steeply beyond the densest, which a small cell can make too sharp for a large ligand. Any other, and NH3, is raised by the layer's spreading pressure times its van der Waals footprint, and if it's volatile by at most its binding. Any attraction in DFT's layers is left out, unless single atoms gather into islands. A gas with a calculated vapour pressure counts as volatile above 1e-4 Pa, a sharp switch that can itself start or stop the growth. Only this cycle's own layers lend their curves, so another cycle on this face may crowd the same fragment differently. A molecule that may lie on top of the layer takes almost no room, so one that evaporates slowly can pile up past a layer. A metal complex's saddle is raised as its reactants are, and any other by the mean of its two sides. There are no hydrogen bonds between unlike species, so NH3 and H2O are hindered too much. In 5678 of our rev-vdW-DF2 calculations of a fragment or a saddle in a layer of another, made after this rule was chosen, the mean rise was 0.52 eV, and 0.80 eV by this rule, whose mean error was 0.50 eV (77% of the rises' mean size). 40% of those layers were of O, CO, Cl or F, and 75% on pure metals. A full layer can jam, since a step's products need their whole size in it, which can give a false lack of growth. Growth can be very sensitive to those sizes: making one residue 7% smaller cut one cycle's a hundredfold, and giving fragments that differ only in H their own sizes, in place of one, moved some onsets by over 200 K, in several functionals alike. The model also assumes that H crowds only H, that bare metal atoms crowd only each other, that a co-reactant's own O, N, halogen, Si, B, Al or Zn species crowd only each other (but for O beside a halide or oxide precursor), and that all the rest crowd each other. In DFT's layers those groups do crowd each other. The assumption stands in for a real layer's defects and for reactions on top of it, so the groups' amounts can add up to more than a real face holds. One further run has a single group. Where a layer was calculated in two cells, and its lone fragment binds more strongly in the wider one than in the narrower, that gain is left out, as is any smaller repulsion."}, "checks_against_measurements": ["This model missed our pass mark against published processes (70% of each outcome right, and temperatures within 50 K, better than guessing their median and 75% in order). So did an earlier version, whose cases guided its changes. It ran at its own doses, on flat faces, and is fitted to no case, but wasn't built blind to any. Growth counted, self-limited or not, at any temperature that the paper tried, unless one foreign solid stayed favoured. The figures are rev-vdW-DF2's. Its new cases are too few for a pass. Of 6 processes that grew the metal, it grew it in 3, but all of those are just old cases with one more dose. In 6 that grew an oxide or a nitride, it grew no metal, but nothing else either. For 7 precursors, its temperatures of decomposition were a mean 219 K from the published ones (42% of the absolute temperature; +162 K with its sign), or 120 K (23%; +40 K) if their carbon can become graphite, against 85 K for guessing their median. Many of the published ones are only upper bounds, and one is disputed. On the old cases, which are no test of the changes, it grew the metal in 19 of the 24 that did (RPBE in 4, and rev-vdW-DF2 in 2 if every adsorbate crowds every other), and wrongly in 3 of the 11 that didn't. It was off by 78 K (16%; +58 K) in 18 lowest reported temperatures of growth, against 47 K for guessing, and by 267 K (50%; +255 K) in 8 of decomposition, or 126 K (24%; +37 K) with graphite, against 86 K. Temperatures outside 50 to 650 °C count as those ends, and without graphite 9 of the 15 precursors didn't decompose below 650 °C. Most of the processes that grew the metal burn the ligands of Ru, Rh or Ir, and none confirms the model's growth from a chloride, or of a silicide or an aluminide.", "Against the tabulated enthalpies of 26 whole reactions of 12 precursors (halides, carbonyls and RuO₄), for each molecule of precursor, the mean absolute error was 1.57 eV (47% of the mean size) in rev-vdW-DF2, 1.59 (47%) in r²SCAN+rVV10, 1.94 (57%) in optB88-vdW and 1.76 (52%) in RPBE. Every one was too far uphill in every method, so the methods' spread doesn't show this error. VASP repeated three of them in all but RPBE, and was a further 0.05 to 0.36 eV uphill (2% to 13% of the error). In rev-vdW-DF2, 93 differences between them of over 0.3 eV (5.1 on average) were 15% off, and 95% had the right sign. So rev-vdW-DF2 missed our pass mark (0.5 eV and 15%). For 3 that burn two precursors' ligands, the mean absolute error was 5.53 eV (8.9% of the mean size) in rev-vdW-DF2, 4.46 (7.1%) in r²SCAN+rVV10, 5.67 (9.1%) in optB88-vdW and 4.88 (7.8%) in RPBE. So rev-vdW-DF2 missed our pass mark (the same).", "Against 15 barriers of small molecules on Ru, Rh, Ir and NiAl, derived from measurements (three are those of functionals that match molecular beams, one of them RPBE), the mean absolute error was 0.41 eV (46% of the mean size) in rev-vdW-DF2, 0.50 (55%) in r²SCAN+rVV10, 0.35 (39%) in optB88-vdW and 0.16 (18%) in RPBE. On average rev-vdW-DF2 put the 7 from the gas 0.56 eV (77%) too low, the 5 splittings on the surface 0.29 eV (31%) too low and the 3 recombinations 0.28 eV (22%) too high. In rev-vdW-DF2, 29 differences between them of over 0.2 eV (0.87 on average) were 58% off, and 86% had the right sign. So rev-vdW-DF2 missed our pass mark (0.2 eV and 25%, with differences under 50% off and 85% right in sign). RPBE met it. Trends between faces are barely tested. No measured case had a halogen, a precursor or a large ligand, or was on Mo or a silicide.", "Against 9 binding energies of H, O and small molecules on Ru, Rh and Ir, derived from measurements, the mean absolute error was 0.33 eV (29% of the mean size) in rev-vdW-DF2, 0.49 (43%) in r²SCAN+rVV10, 0.33 (29%) in optB88-vdW and 0.29 (25%) in RPBE. In rev-vdW-DF2, all of them were too strong. RPBE's error is mostly that of NH₃ and two alkanes, which it binds too weakly or not at all. In rev-vdW-DF2, 7 differences between them of over 0.2 eV (0.61 on average) were 25% off, and 100% had the right sign. So rev-vdW-DF2 missed our pass mark (0.2 eV and 25%, with differences under 50% off and 85% right in sign). Trends between faces are barely tested. No measured case had a halogen, a precursor or a large ligand, or was on Mo or a compound."], "this_network": {"fragments": 96, "steps": {"with a saddle": 127, "with no saddle on their lowest proposed path": 6, "dropped, since a fragment of theirs falls apart by itself": 2}, "layers": 22}, "how_steps_are_given": "Each functional's list is the reaction energy and the barrier (electronic, in eV), and log10 of the rate constant per second at 200, 300 and 400 °C. All are for the bare face, and count from reactants that lie apart, so crowding changes them. A rate is the constant times each reactant's coverage, and a landing's is for one site at its dose's pressure. The bonds and the prefactor are rev-vdW-DF2's, and the prefactor goes with the electronic barrier at 300 °C. The lists of fastest steps rank only scissions, chosen transfers and desorption, and not additions or most other reverse steps, which may be faster.", "cycle": {"simulation": "rev-vdW-DF2's at 450 °C", "outcome": "self-limited growth, off the film's composition, with solid Al2O3 favoured", "its last cycle's balance for each Ni atom, to two figures, without traces but with side reactions, which an endless supply of gas can make huge": "NiCp(NO)(g) + 1.9 AlCl3(g) + 3.9 H2(g) → 0.32 Ni3Al(s) + 1.6 AlCl(g) + 0.27 CpH(g) + 0.2 CH3CCH(g) + 1.3 C2H2(g) + 0.43 HCN(g) + 0.092 CO(g) + 4.2 HCl(g) + 0.47 NH3(g) + 0.88 H2O(g)", "route": "One closed route along that cycle's net flows, for one unit of Ni3Al. Others run beside it, so its net reaction needn't be the balance.", "net": {"reaction": "3 NiCp(NO)(g) + AlCl3(g) + 21/2 H2(g) → Ni3Al(s) + 3 CpH(g) + 3 HCl(g) + 3 NH3(g) + 3 H2O(g)", "electronic energy, and free energy at 200, 300 and 400 °C with each gas at 1 bar, in eV": {"rev-vdW-DF2": [-8.31, -5.97, -5.82, -5.63], "r²SCAN+rVV10": [-9.44, -7.1, -6.94, -6.75], "optB88-vdW": [-7.93, -5.59, -5.43, -5.24], "RPBE": [-8.07, -5.73, -5.57, -5.38]}, "agreement": "The functionals agree on the sign at 300 °C, where they differ by up to 1.51 eV, or 25% of its mean size.", "by_other_methods": {"about": "Enthalpy at 298 K, partly from measurement. The gases and the solid's free atoms are in each method, in Gaussians, with rev-vdW-DF2's vibrations. The atoms condense by their elements' measured enthalpies of sublimation (CRC Handbook, 2000), and a compound forms from its elements in rev-vdW-DF2. It has no spin–orbit coupling, whose lowering of a heavy atom would put deposition further downhill. No rate or simulation uses it. Against the tabulated enthalpies of 12 reductions of gaseous halides and oxides by H₂, the mean absolute error was 0.46 eV (20% of the mean size) in ωB97M-V, 0.55 (23%) in ωB97M(2) and 0.35 (15%) in CCSD(T). So ωB97M-V missed our pass mark (0.5 eV and 15%). On the 26 reactions by which the slabs' methods were checked, the mean absolute error was 0.72 eV (21% of the mean size) in ωB97M-V, 0.85 (25%) in ωB97M(2) and 0.32 (9.4%) in CCSD(T). On the 3 that burn ligands, the mean absolute error was 1.68 eV (2.7% of the mean size) in ωB97M-V, 1.68 (2.7%) in ωB97M(2) and 0.32 (2.1%) in CCSD(T) (on the 1 that gave a value). No scored case had Rh or Ir. The double hybrid ωB97M(2) can break down on Ni and Co complexes: it gives 4.0 eV for Ni(CO)4 → Ni + 4 CO, over twice CCSD(T)'s 1.9. No scored case had Co.", "enthalpy_at_25_°C_eV": {"CCSD(T)": -7.96, "ωB97M-V": -12.37, "ωB97M(2)": -6.64}}}, "doses": [{"dose": "NiCp(NO)", "sum": "3 NiCp(NO)(g) → 3 Ni* + 3 CCHCHCC* + 9/2 H2(g) + 3 N* + 3 O*", "steps": [{"step": "NiCp(NO)(g) → NiCp(NO)*", "times": "3", "rev-vdW-DF2": [-2.1, 0.0, 3.8, 3.8, 3.7], "r²SCAN+rVV10": [-2.5, 0.0, 3.8, 3.8, 3.7], "optB88-vdW": [-2.23, 0.0, 3.8, 3.8, 3.7], "RPBE": [-0.57, 0.0, 3.8, 3.8, 3.4]}, {"step": "NiCp(NO)* → Ni(Cp)* + NO*", "times": "3", "rev-vdW-DF2": [0.05, 0.6, 7.1, 8.2, 8.9], "r²SCAN+rVV10": [0.05, 0.63, 6.7, 7.8, 8.7], "optB88-vdW": [0.06, 0.61, 6.9, 8.0, 8.8], "RPBE": [0.17, 0.66, 6.5, 7.6, 8.5], "bonds_at_the_saddle": "Ni–N 2.65 Å", "log10_prefactor": 13.4}, {"step": "Ni(Cp)* → Ni* + (Cp)*", "times": "3", "rev-vdW-DF2": [1.39, 1.74, -5.3, -2.1, 0.1], "r²SCAN+rVV10": [1.48, 1.93, -7.4, -3.9, -1.4], "optB88-vdW": [1.47, 1.74, -5.3, -2.2, 0.0], "RPBE": [1.8, 2.07, -8.8, -5.1, -2.4], "bonds_at_the_saddle": "Ni–C 2.98 Å", "log10_prefactor": 13.1}, {"step": "(Cp)* → cyclo[CCHCHCHCH]* + H*", "times": "3", "rev-vdW-DF2": [0.32, 1.06, 4.3, 6.1, 7.4], "r²SCAN+rVV10": [0.31, 1.13, 3.6, 5.5, 6.9], "optB88-vdW": [0.28, 1.0, 5.0, 6.7, 7.9], "RPBE": [0.35, 0.89, 6.2, 7.7, 8.7], "bonds_at_the_saddle": "C–H 1.81 Å", "log10_prefactor": 15.5}, {"step": "cyclo[CCHCHCHCH]* → cyclo[CCCHCHCH]* + H*", "times": "3", "rev-vdW-DF2": [0.14, 0.7, 6.8, 8.0, 8.8], "r²SCAN+rVV10": [0.0, 0.71, 6.7, 7.9, 8.7], "optB88-vdW": [0.15, 0.69, 6.9, 8.0, 8.8], "RPBE": [0.01, 0.66, 7.3, 8.3, 9.1], "bonds_at_the_saddle": "C–H 1.69 Å", "log10_prefactor": 14.1}, {"step": "cyclo[CCCHCHCH]* → CCHCHCHC*", "times": "3", "rev-vdW-DF2": [-0.09, 0.7, 6.0, 7.2, 8.1], "r²SCAN+rVV10": [-0.18, 0.76, 5.3, 6.7, 7.6], "optB88-vdW": [-0.06, 0.7, 6.0, 7.3, 8.1], "RPBE": [-0.02, 0.78, 5.2, 6.6, 7.5], "bonds_at_the_saddle": "C–C 2.06 Å", "log10_prefactor": 13.4}, {"step": "CCHCHCHC* → CCHCHCC* + H*", "times": "3", "rev-vdW-DF2": [0.73, 2.03, -7.1, -3.6, -1.1], "r²SCAN+rVV10": [0.68, 2.03, -7.1, -3.6, -1.1], "optB88-vdW": [0.74, 2.14, -8.3, -4.6, -2.0], "RPBE": [0.86, 2.31, -10.0, -6.0, -3.2], "bonds_at_the_saddle": "C–H 1.57 Å", "log10_prefactor": 14.3}, {"step": "NO* → N* + O*", "times": "3", "rev-vdW-DF2": [-2.55, 0.24, 10.4, 10.8, 11.1], "r²SCAN+rVV10": [-2.72, 0.28, 9.9, 10.4, 10.8], "optB88-vdW": [-2.67, 0.19, 10.9, 11.2, 11.5], "RPBE": [-2.45, 0.35, 9.1, 9.8, 10.2], "bonds_at_the_saddle": "N–O 1.76 Å", "log10_prefactor": 12.9}, {"step": "2 H* → H2*", "times": "9/2", "note": "Its top is the highest of several saddles.", "rev-vdW-DF2": [0.57, 0.78, 5.4, 6.9, 7.9], "r²SCAN+rVV10": [0.86, 0.87, 4.4, 6.1, 7.3], "optB88-vdW": [0.44, 0.78, 5.5, 7.0, 8.0], "RPBE": [0.36, 0.74, 5.8, 7.3, 8.3], "bonds_at_the_saddle": "H–H 1.26 Å", "log10_prefactor": 13.8}, {"step": "H2* → H2(g)", "times": "9/2", "rev-vdW-DF2": [0.04, 0.04, 11.8, 11.7, 11.6], "r²SCAN+rVV10": [0.04, 0.04, 11.8, 11.7, 11.6], "optB88-vdW": [0.05, 0.05, 11.6, 11.6, 11.5], "RPBE": [-0.01, 0.0, 12.3, 12.1, 11.9], "log10_prefactor": 12.0}]}, {"dose": "AlCl3", "sum": "AlCl3(g) + 3 Ni* → Ni3Al(s) + 3 Cl*", "steps": [{"step": "AlCl3(g) → AlCl3*", "rev-vdW-DF2": [-1.69, 0.0, 4.0, 4.7, 4.8], "r²SCAN+rVV10": [-1.83, 0.0, 3.1, 4.2, 4.7], "optB88-vdW": [-1.73, 0.0, 3.8, 4.7, 4.8], "RPBE": [-0.78, 0.0, 4.8, 4.8, 4.8]}, {"step": "AlCl3* → AlCl2* + Cl*", "rev-vdW-DF2": [0.25, 0.35, 9.1, 9.7, 10.2], "r²SCAN+rVV10": [0.15, 0.31, 9.5, 10.1, 10.5], "optB88-vdW": [0.33, 0.4, 8.5, 9.3, 9.8], "RPBE": [0.35, 0.47, 7.9, 8.7, 9.3], "bonds_at_the_saddle": "Al–Cl 2.91 Å", "log10_prefactor": 12.8}, {"step": "AlCl2* → AlCl* + Cl*", "rev-vdW-DF2": [0.41, 0.45, 7.8, 8.6, 9.2], "r²SCAN+rVV10": [0.33, 0.43, 8.1, 8.8, 9.4], "optB88-vdW": [0.46, 0.48, 7.5, 8.4, 9.0], "RPBE": [0.5, 0.54, 6.9, 7.9, 8.6], "bonds_at_the_saddle": "Al–Cl 3.14 Å", "log10_prefactor": 12.6}, {"step": "AlCl* → Al* + Cl*", "rev-vdW-DF2": [1.08, 1.11, 0.6, 2.6, 4.1], "r²SCAN+rVV10": [1.2, 1.29, -1.3, 1.1, 2.7], "optB88-vdW": [1.1, 1.12, 0.4, 2.5, 4.0], "RPBE": [1.43, 1.47, -3.2, -0.5, 1.4], "bonds_at_the_saddle": "Al–Cl 3.38 Å", "log10_prefactor": 12.4}, {"step": "Ni* → Ni(s)", "times": "3", "reaction_energy_eV": {"rev-vdW-DF2": -0.96, "r²SCAN+rVV10": -1.2, "optB88-vdW": -0.92, "RPBE": -0.87}}, {"step": "2/3 Ni(s) + Al* → 1/3 Ni2Al3(s)", "times": "9/2", "reaction_energy_eV": {"rev-vdW-DF2": -1.22, "r²SCAN+rVV10": -1.33, "optB88-vdW": -1.2, "RPBE": -1.33}}, {"step": "3/7 Ni2Al3(s) → 2/7 Ni3Al(s) + Al*", "times": "7/2", "reaction_energy_eV": {"rev-vdW-DF2": 1.02, "r²SCAN+rVV10": 1.15, "optB88-vdW": 1.01, "RPBE": 1.13}}]}, {"dose": "H2", "sum": "3 CCHCHCC* + 15 H2(g) + 3 Cl* + 3 N* + 3 O* → 3 CpH(g) + 3 HCl(g) + 3 NH3(g) + 3 H2O(g)", "steps": [{"step": "H2(g) → H2*", "times": "15", "rev-vdW-DF2": [-0.04, 0.0, 5.8, 5.7, 5.7], "r²SCAN+rVV10": [-0.04, 0.0, 5.8, 5.7, 5.7], "optB88-vdW": [-0.05, 0.0, 5.8, 5.7, 5.7], "RPBE": [0.01, 0.01, 5.8, 5.7, 5.7]}, {"step": "H2* → 2 H*", "times": "15", "note": "Its top is the highest of several saddles.", "rev-vdW-DF2": [-0.57, 0.21, 8.8, 9.0, 9.2], "r²SCAN+rVV10": [-0.86, 0.01, 10.9, 10.8, 10.7], "optB88-vdW": [-0.44, 0.33, 7.5, 8.0, 8.3], "RPBE": [-0.36, 0.38, 6.9, 7.5, 7.9], "bonds_at_the_saddle": "H–H 1.26 Å", "log10_prefactor": 10.9}, {"step": "CCHCHCC* + H* → CCHCHCHC*", "times": "3", "rev-vdW-DF2": [-0.73, 1.3, -1.2, 1.2, 2.9], "r²SCAN+rVV10": [-0.68, 1.34, -1.6, 0.8, 2.6], "optB88-vdW": [-0.74, 1.4, -2.2, 0.4, 2.2], "RPBE": [-0.86, 1.45, -2.8, -0.1, 1.8], "bonds_at_the_saddle": "C–H 1.57 Å", "log10_prefactor": 12.7}, {"step": "CCHCHCHC* → cyclo[CCCHCHCH]*", "times": "3", "rev-vdW-DF2": [0.09, 0.79, 4.8, 6.2, 7.3], "r²SCAN+rVV10": [0.18, 0.94, 3.2, 4.9, 6.2], "optB88-vdW": [0.06, 0.76, 5.1, 6.5, 7.5], "RPBE": [0.02, 0.79, 4.7, 6.2, 7.2], "bonds_at_the_saddle": "C–C 2.06 Å", "log10_prefactor": 13.2}, {"step": "cyclo[CCCHCHCH]* + H* → cyclo[CCHCHCHCH]*", "times": "3", "rev-vdW-DF2": [-0.14, 0.56, 6.8, 7.9, 8.7], "r²SCAN+rVV10": [0.0, 0.71, 5.3, 6.6, 7.6], "optB88-vdW": [-0.15, 0.54, 7.1, 8.2, 8.9], "RPBE": [-0.01, 0.65, 6.0, 7.2, 8.1], "bonds_at_the_saddle": "C–H 1.69 Å", "log10_prefactor": 12.9}, {"step": "cyclo[CCHCHCHCH]* + H* → (Cp)*", "times": "3", "rev-vdW-DF2": [-0.32, 0.75, 6.2, 7.6, 8.6], "r²SCAN+rVV10": [-0.31, 0.82, 5.4, 7.0, 8.1], "optB88-vdW": [-0.28, 0.72, 6.5, 7.9, 8.8], "RPBE": [-0.35, 0.54, 8.4, 9.4, 10.1], "bonds_at_the_saddle": "C–H 1.81 Å", "log10_prefactor": 14.2}, {"step": "(Cp)* + H* → CpH*", "times": "3", "rev-vdW-DF2": [0.25, 0.92, 4.5, 6.3, 7.5], "r²SCAN+rVV10": [0.38, 1.23, 1.2, 3.5, 5.1], "optB88-vdW": [0.22, 0.76, 6.3, 7.7, 8.7], "RPBE": [0.1, 0.58, 8.2, 9.3, 10.1], "bonds_at_the_saddle": "C–H 1.57 Å", "log10_prefactor": 14.4}, {"step": "CpH* → CpH(g)", "times": "3", "rev-vdW-DF2": [0.67, 0.67, 11.1, 12.3, 13.0], "r²SCAN+rVV10": [0.94, 0.94, 8.3, 9.9, 11.1], "optB88-vdW": [0.52, 0.52, 12.7, 13.1, 13.1], "RPBE": [-0.51, 0.0, 13.0, 13.1, 13.1], "log10_prefactor": 18.2}, {"step": "Cl* + H* → HCl*", "times": "3", "rev-vdW-DF2": [1.12, 1.27, 1.0, 3.3, 4.9], "r²SCAN+rVV10": [1.4, 1.53, -1.8, 1.0, 3.0], "optB88-vdW": [1.07, 1.26, 1.1, 3.4, 5.0], "RPBE": [0.75, 1.06, 3.2, 5.1, 6.5], "bonds_at_the_saddle": "Cl–H 1.49 Å", "log10_prefactor": 14.4}, {"step": "HCl* → HCl(g)", "times": "3", "rev-vdW-DF2": [0.23, 0.23, 11.6, 11.9, 12.1], "r²SCAN+rVV10": [0.24, 0.24, 11.6, 11.9, 12.1], "optB88-vdW": [0.27, 0.27, 11.2, 11.6, 11.9], "RPBE": [0.0, 0.0, 13.0, 13.1, 13.1], "log10_prefactor": 14.0}, {"step": "H* + N* → NH*", "times": "3", "rev-vdW-DF2": [-0.43, 1.31, -0.5, 1.9, 3.6], "r²SCAN+rVV10": [-0.34, 1.45, -1.9, 0.7, 2.6], "optB88-vdW": [-0.49, 1.34, -0.8, 1.7, 3.4], "RPBE": [-0.57, 1.26, 0.0, 2.4, 4.0], "bonds_at_the_saddle": "N–H 1.53 Å", "log10_prefactor": 13.5}, {"step": "NH* + H* → NH2*", "times": "3", "rev-vdW-DF2": [0.17, 1.14, 1.5, 3.6, 5.1], "r²SCAN+rVV10": [0.35, 1.24, 0.5, 2.8, 4.3], "optB88-vdW": [0.14, 1.17, 1.2, 3.3, 4.8], "RPBE": [0.01, 1.1, 2.0, 4.0, 5.4], "bonds_at_the_saddle": "N–H 1.41 Å", "log10_prefactor": 13.6}, {"step": "NH2* + H* → NH3*", "times": "3", "rev-vdW-DF2": [-0.12, 1.02, 3.1, 5.0, 6.3], "r²SCAN+rVV10": [-0.07, 1.12, 2.0, 4.0, 5.5], "optB88-vdW": [-0.11, 1.03, 3.0, 4.9, 6.2], "RPBE": [-0.32, 0.94, 3.9, 5.6, 6.8], "bonds_at_the_saddle": "N–H 1.65 Å", "log10_prefactor": 13.9}, {"step": "NH3* → NH3(g)", "times": "3", "rev-vdW-DF2": [0.88, 0.88, 6.7, 8.1, 9.1], "r²SCAN+rVV10": [0.98, 0.98, 5.6, 7.2, 8.3], "optB88-vdW": [0.88, 0.88, 6.6, 8.0, 9.0], "RPBE": [0.48, 0.48, 10.9, 11.6, 12.0], "log10_prefactor": 15.8}, {"step": "H* + O* → OH*", "times": "3", "rev-vdW-DF2": [0.37, 1.26, 0.4, 2.7, 4.3], "r²SCAN+rVV10": [0.48, 1.44, -1.5, 1.1, 2.9], "optB88-vdW": [0.4, 1.28, 0.2, 2.5, 4.2], "RPBE": [0.27, 1.21, 0.9, 3.1, 4.6], "bonds_at_the_saddle": "O–H 1.40 Å", "log10_prefactor": 13.7}, {"step": "OH* + H* → H2O*", "times": "3", "rev-vdW-DF2": [0.48, 1.05, 2.1, 4.0, 5.4], "r²SCAN+rVV10": [0.61, 1.21, 0.4, 2.6, 4.1], "optB88-vdW": [0.51, 1.06, 1.9, 3.9, 5.2], "RPBE": [0.23, 0.91, 3.6, 5.2, 6.4], "bonds_at_the_saddle": "O–H 1.40 Å", "log10_prefactor": 13.2}, {"step": "H2O* → H2O(g)", "times": "3", "rev-vdW-DF2": [0.55, 0.55, 9.9, 10.8, 11.3], "r²SCAN+rVV10": [0.64, 0.64, 8.9, 9.9, 10.6], "optB88-vdW": [0.56, 0.56, 9.9, 10.7, 11.3], "RPBE": [0.2, 0.2, 13.0, 13.1, 13.1], "log10_prefactor": 15.6}]}]}, "competing_reactions": {"fastest_steps_of_each_reactant_and_ligand": {"NiCp(NO)*": [{"step": "NiCp(NO)* → Ni(Cp)* + NO*", "values": "as above"}, {"step": "NiCp(NO)* → Ni(cyclo[CCHCHCHCH])(NO)* + H*", "rev-vdW-DF2": [0.67, 1.54, -2.0, 0.6, 2.4], "r²SCAN+rVV10": [0.65, 1.52, -1.8, 0.7, 2.5], "optB88-vdW": [0.72, 1.66, -3.3, -0.5, 1.4], "RPBE": [0.89, 1.88, -5.6, -2.4, -0.2], "bonds_at_the_saddle": "C–H 1.69 Å", "log10_prefactor": 14.1}, {"step": "NiCp(NO)* → NiCp(NO)(g)", "rev-vdW-DF2": [2.1, 2.1, -4.4, -0.6, 2.1], "r²SCAN+rVV10": [2.5, 2.5, -8.6, -4.1, -0.9], "optB88-vdW": [2.23, 2.23, -5.7, -1.7, 1.1], "RPBE": [0.57, 0.57, 11.9, 12.9, 13.1], "log10_prefactor": 17.9}], "AlCl3*": [{"step": "AlCl3* → AlCl2* + Cl*", "values": "as above"}, {"step": "AlCl3* → AlCl3(g)", "rev-vdW-DF2": [1.69, 1.69, -0.9, 2.0, 4.1], "r²SCAN+rVV10": [1.83, 1.83, -2.4, 0.8, 3.0], "optB88-vdW": [1.73, 1.73, -1.4, 1.6, 3.7], "RPBE": [0.78, 0.78, 8.7, 10.0, 10.8], "log10_prefactor": 16.9}], "H2*": [{"step": "H2* → H2(g)", "values": "as above"}, {"step": "H2* → 2 H*", "values": "as above"}], "(Cp)*": [{"step": "(Cp)* → cyclo[CCHCHCHCH]* + H*", "values": "as above"}], "NO*": [{"step": "NO* → N* + O*", "values": "as above"}, {"step": "NO* → NO(g)", "rev-vdW-DF2": [2.03, 2.03, -4.4, -0.8, 1.8], "r²SCAN+rVV10": [2.14, 2.14, -5.6, -1.7, 1.0], "optB88-vdW": [2.07, 2.07, -4.8, -1.1, 1.5], "RPBE": [1.06, 1.06, 5.9, 7.8, 9.1], "log10_prefactor": 17.1}]}, "the_precursor_alone": {"about": "One dose and purge of the precursor on the clean face at 400 °C, in rev-vdW-DF2's simulation.", "gases_given_off_less_taken_up_per_nm2": {"H2(g)": 2.7, "NiCp(NO)(g)": -2.4, "N2(g)": 0.02, "HCN(g)": 0.0098, "CpH(g)": 0.0068}, "left_on_each_nm2": {"O*": 2.4, "N*": 2.3, "CCHCHCHC*": 1.4, "CCHCHCC*": 0.76, "cyclo[CCCHCHCH]*": 0.19}, "one_of_its_routes": "3/2 NiAl(s) + NiCp(NO)(g) → 1/2 Ni5Al3(s) + CCHCHCHC* + H2(g) + N* + O*", "steps": [{"step": "NiCp(NO)(g) → NiCp(NO)*", "values": "as above"}, {"step": "NiCp(NO)* → Ni(Cp)* + NO*", "values": "as above"}, {"step": "Ni(Cp)* → Ni* + (Cp)*", "values": "as above"}, {"step": "(Cp)* → cyclo[CCHCHCHCH]* + H*", "values": "as above"}, {"step": "cyclo[CCHCHCHCH]* → cyclo[CCCHCHCH]* + H*", "values": "as above"}, {"step": "cyclo[CCCHCHCH]* → CCHCHCHC*", "values": "as above"}, {"step": "NO* → N* + O*", "values": "as above"}, {"step": "2 H* → H2*", "values": "as above"}, {"step": "H2* → H2(g)", "values": "as above"}, {"step": "Ni* → Ni(s)", "values": "as above"}, {"step": "5/2 NiAl(s) → 1/2 Ni5Al3(s) + Al*", "times": "3/5", "reaction_energy_eV": {"rev-vdW-DF2": 1.19, "r²SCAN+rVV10": 1.42, "optB88-vdW": 1.12, "RPBE": 1.33}}, {"step": "2/3 Ni(s) + Al* → 1/3 Ni2Al3(s)", "times": "3/2", "values": "as above"}, {"step": "5/9 Ni2Al3(s) → 2/9 Ni5Al3(s) + Al*", "times": "9/10", "reaction_energy_eV": {"rev-vdW-DF2": 0.91, "r²SCAN+rVV10": 1.05, "optB88-vdW": 0.9, "RPBE": 1.02}}]}, "by_thermodynamics": {"about": "Each reactant's most favourable overall reaction by itself or with the film, whatever its rate, among the calculated solids and this network's gases, by rev-vdW-DF2's free energy at 300 °C.", "NiCp(NO)": {"reaction": "17/3 NiAl(s) + NiCp(NO)(g) → 4/3 Ni5Al3(s) + 1/3 Al2O3(s) + AlN(s) + 15/4 C(s) + 5/4 CH4(g)", "electronic energy, and free energy at 200, 300 and 400 °C with each gas at 1 bar, in eV": {"rev-vdW-DF2": [-9.3, -8.93, -8.85, -8.76], "r²SCAN+rVV10": [-9.83, -9.46, -9.38, -9.3], "optB88-vdW": [-9.89, -9.52, -9.44, -9.35], "RPBE": [-7.26, -6.89, -6.81, -6.72]}, "agreement": "The functionals agree on the sign at 300 °C, where they differ by up to 2.63 eV, or 31% of its mean size."}, "AlCl3": {"reaction": "AlCl3(g) → 1/2 [AlCl3]2(g)", "electronic energy, and free energy at 200, 300 and 400 °C with each gas at 1 bar, in eV": {"rev-vdW-DF2": [-0.63, -0.22, -0.14, -0.06], "r²SCAN+rVV10": [-0.72, -0.3, -0.23, -0.15], "optB88-vdW": [-0.65, -0.24, -0.16, -0.08], "RPBE": [-0.46, -0.05, 0.03, 0.11]}, "agreement": "The functionals disagree on the sign at 300 °C, where they differ by up to 0.26 eV, or 186% of its mean size."}, "H2": "none"}, "decomposition_in_the_gas": {"method": "Single points in Gaussian bases in our DFT code, on PBE0-D3(BJ) structures, for the single steps that a search with the learned potential OrbMol-v2 found likeliest. Saddles have transition-state theory's rates, and bonds that break without one a ceiling, from rejoining at every collision. The rates are for 10 Pa of the vapour in 100 Pa of N2, and are forward ones alone, so less is lost where the products rejoin. Surfaces, chains and routes of several steps aren't counted, and can be far faster. Against 5 measured rates of silanes' and aluminium alkyls' eliminations at high pressure, the rates were off by a mean factor of 18.1 in ωB97M-V, 19.8 in PBE0-D3(BJ) and 86.0 in r²SCAN-D4. As free-energy barriers, in ωB97M-V, 8 differences between them of over 0.2 eV (0.68 on average) were 29% off, and 100% had the right sign. So ωB97M-V missed our pass mark (tenfold, with differences under 50% off and 85% right in sign). No transition metal's rate was checked, nor the slowing at low pressure. These rates aren't in the simulation.", "NiCp(NO)": {"fastest_at_400_°C": "NiCp(NO) → NiCp + NO", "doubts": ["Some of these results are doubtful; see the notes after them."], "log10 of a ceiling on the calculated channels' forward rate per second at 200, 300 and 400 °C": {"ωB97M-V": [-5.5, -1.3, 1.3], "PBE0-D3(BJ)": [-10.2, -5.0, -1.4], "r²SCAN-D4": [-22.2, -14.8, -9.7], "ωB97M(2)": [-17.9, -11.3, -6.7], "CCSD(T)": [-17.3, -10.8, -6.3]}, "notes_on_the_results": {"doubts": ["ωB97M-V's energy of NiCp(NO) → NiCp + NO is 108 kJ/mol below CCSD(T)'s 351 (both electronic), so the main value is unsure."]}}, "AlCl3": {"fastest_at_400_°C": "AlCl3 → AlCl2 + Cl", "log10 of a ceiling on the calculated channels' forward rate per second at 200, 300 and 400 °C": {"ωB97M-V": [-40.4, -30.4, -24.0], "PBE0-D3(BJ)": [-38.6, -28.8, -22.6], "r²SCAN-D4": [-38.8, -29.1, -22.9], "ωB97M(2)": [-39.3, -29.6, -23.4], "CCSD(T)": [-39.3, -29.6, -23.4]}, "notes_on_the_results": {"doubts": ["The splitting of Al2Cl6 isn't counted as decomposition. In ωB97M-V, 0.134% of the formula units in 10 Pa are single AlCl3 at 100 °C, and 99.8% at 400 °C. The total lacks their reactions with each other, and the oligomers' own channels."]}}, "H2": {"fastest_at_400_°C": "H2 → 2 H", "log10 of a ceiling on the calculated channels' forward rate per second at 200, 300 and 400 °C": {"ωB97M-V": [-39.8, -31.6, -25.8], "PBE0-D3(BJ)": [-38.0, -30.1, -24.5], "r²SCAN-D4": [-39.4, -31.3, -25.6], "ωB97M(2)": [-39.8, -31.6, -25.8], "CCSD(T)": [-40.2, -31.9, -26.1]}}}}, "simulated_growth": {"about": "Simulated every 25 °C. Growth is the metal's atoms a nm² in the last cycle, and counts from 0.15. It's unlimited, as in chemical vapour deposition, if it's over 30 or if a dose of the precursor by itself still deposits over a quarter as much after 200 to 1,900 s of it, on the shared steps, which lack any traps or routes that this cycle's add. That deposit may then still be changing, by tenfold or more. What one reactant deposits otherwise is named at about that share, and etching is a net loss of the metal. Such rates assume an endless supply of gas. Self-limited growth needn't be saturated, since the cycle may clear the residues that stop a reactant by itself. A window is where growth is self-limited, the metal's share of the deposit is within 9 at.% of the film's, the precursor doesn't go on depositing with its residues, and no foreign solid is named. One is named only if it's favoured at the end of every dose (in unlimited growth, of the precursor's), among the elements and the incomplete set of compounds, nearly all binary, that were calculated. The face also has to hold over one atom a nm² of each of its foreign elements, even if only in whole ligands, so a solid may be favoured within a window too. Of several, the one that gains most for each of its atoms is named, though another may be more stable. All four functionals put every checked deposition from a halide, a carbonyl or RuO4 too far uphill, by about half of its enthalpy's mean size, so a lack of growth, or etching, may be false even where they agree.", "doubt": "The precursor's carbon has no sink in the model's main runs, so any that stays shuts the face, and limits the growth by assumption. A lack of deposition by the precursor alone, or a window's upper end, is therefore no sign that it's stable. In the other limit, if its carbon can also become graphite with no barrier, which may be too easy, the precursor alone still stops up to 650 °C in rev-vdW-DF2. Other residues, or fragments that don't reach bare C, can still shut the face, so that is no sign of stability either. In rev-vdW-DF2 at 375 °C a dose converts or removes nearly all of the main solid in the one layer within reach, so with a deeper reach it might go on. Near or below the simulated amounts of O*, DFT's layers rebuild the face or react, so their saturation is unsure, and a real face may go on reacting.", "rev-vdW-DF2": {"outcomes": {"50 to 175 °C": "no growth of NiAl, with solid AlN favoured", "200 to 350 °C": "no growth of NiAl, with solid Al2O3 favoured", "375 °C": "no growth of NiAl, with solid Al2O3 favoured; a dose converts or removes nearly all of the main solid within reach, so the amounts may depend on that assumed depth", "400 to 425 °C": "no growth of NiAl, with solid Al2O3 favoured", "450 to 525 °C": "self-limited growth, off the film's composition, with solid Al2O3 favoured", "550 °C": "self-limited growth, off the film's composition, with solid Al2O3 favoured; a dose converts or removes nearly all of the main solid within reach, so the amounts may depend on that assumed depth", "575 °C": "self-limited growth, off the film's composition, with solid Al2O3 favoured", "600 to 650 °C": "self-limited growth, off the film's composition"}, "°C": [100, 150, 200, 250, 300, 350, 400], "Ni in a cycle": [0, 0, 0, 0.023, 0.02, 0.019, 0.051], "Al in a cycle": [0, 0, 0, 0.023, 0.026, 0.028, 0.018], "Ni from the precursor alone, with no sink for its carbon": [0, 0, 0, 0, 0.024, 0, 0], "Ni from the precursor alone, if its residues can form solids, and its carbon graphite, with no barrier": [0, 0, 0, 0, 0.024, 0, 0.023], "still_changing_in_the_last_cycle": "275 to 375 °C", "earlier_cycles_that_did_grow_where_the_last_doesn't,_if_ten_or_more": {"300 °C": 22, "325 °C": 19, "350 °C": 17, "375 °C": 16, "400 °C": 16}, "C left in broken ligands by its first dose": [0, 0, 0, 0.023, 0.61, 6.8, 12], "at_400_°C_where_the_cycles_give_no_growth": {"left_on_each_nm2": {"O*": 12, "Ni*": 0.15}, "most_limiting_step": "OH* + H* → H2O*, in the dose and purge of H2. Its barrier on the bare face is 1.05 eV. Made ten times faster both ways, it raises the growth a few cycles later from 0.051 to 0.13, the most of 32 tried that pile up no residue. Over the last 20 of 200 more cycles the mean growth is 0.21 with that haste, and 0.05 without."}}, "r²SCAN+rVV10": {"outcomes": {"50 to 175 °C": "no growth of NiAl, with solid AlN favoured", "200 to 450 °C": "no growth of NiAl, with solid Al2O3 favoured", "475 to 600 °C": "self-limited growth, off the film's composition, with solid Al2O3 favoured", "625 to 650 °C": "self-limited growth, off the film's composition, with solid Al2O3 favoured; a dose converts or removes nearly all of the main solid within reach, so the amounts may depend on that assumed depth"}, "°C": [100, 150, 200, 250, 300, 350, 400], "Ni in a cycle": [0, 0, 0, 0, 0.048, 0, 0.022], "Al in a cycle": [0, 0, 0, 0, 0.049, 0.0063, 0.038], "Ni from the precursor alone, with no sink for its carbon": [0, 0, 0, 0, 0.017, 0, 0], "Ni from the precursor alone, if its residues can form solids, and its carbon graphite, with no barrier": [0, 0, 0, 0, 0.017, 0, 0.018], "still_changing_in_the_last_cycle": "300 to 325 and 400 °C", "earlier_cycles_that_did_grow_where_the_last_doesn't,_if_ten_or_more": {"325 °C": 31, "350 °C": 20, "375 °C": 15, "400 °C": 14}, "C left in broken ligands by its first dose": [0, 0, 0, 0, 0.11, 1.9, 11], "at_400_°C_where_the_cycles_give_no_growth": {"left_on_each_nm2": {"O*": 13}, "most_limiting_step": "OH* + H* → H2O*, in the dose and purge of H2. Its barrier on the bare face is 1.21 eV. Made ten times faster both ways, it raises the growth a few cycles later from 0.022 to 0.14, the most of 33 tried that pile up no residue. Over the last 20 of 200 more cycles the mean growth is 0.17 with that haste, and 0.022 without."}}, "optB88-vdW": {"outcomes": {"50 to 300 °C": "no growth of NiAl, with solid AlN favoured", "325 to 475 °C": "no growth of NiAl, with solid Al2O3 favoured", "500 °C": "no growth of NiAl, with solid Al2O3 favoured; a dose converts or removes nearly all of the main solid within reach, so the amounts may depend on that assumed depth", "525 °C": "no growth of NiAl, with solid Al2O3 favoured", "550 to 650 °C": "self-limited growth, off the film's composition"}, "°C": [100, 150, 200, 250, 300, 350, 400], "Ni in a cycle": [0, 0, 0, 0.018, 0.034, 0.0084, 0], "Al in a cycle": [0, 0, 0, 0, 0.026, 0.012, 0], "Ni from the precursor alone, with no sink for its carbon": [0, 0, 0, 0, 0.029, 0, 0.0058], "Ni from the precursor alone, if its residues can form solids, and its carbon graphite, with no barrier": [0, 0, 0, 0, 0.029, 0, 0.0092], "still_changing_in_the_last_cycle": "275 to 375 and 625 °C", "earlier_cycles_that_did_grow_where_the_last_doesn't,_if_ten_or_more": {"300 °C": 15, "325 °C": 13, "350 °C": 20, "375 °C": 17, "400 °C": 18}, "C left in broken ligands by its first dose": [0, 0, 0, 0.02, 0.53, 6.2, 12], "at_400_°C_where_the_cycles_give_no_growth": {"left_on_each_nm2": {"O*": 13, "Ni*": 0.65}, "most_limiting_step": "OH* + H* → H2O*, in the dose and purge of H2. Its barrier on the bare face is 1.06 eV. Made ten times faster both ways, it raises the growth a few cycles later from 0.0037 to 0.0068, the most of 2 tried that pile up no residue. Over the last 20 of 200 more cycles the mean growth is 0.016 with that haste, and 0.0026 without."}}, "RPBE": {"outcomes": {"50 to 175 °C": "no growth of NiAl", "200 to 525 °C": "no growth of NiAl, with solid Al2O3 favoured", "550 to 575 °C": "etching", "600 to 650 °C": "etching; a dose converts or removes nearly all of the main solid within reach, so the amounts may depend on that assumed depth"}, "°C": [100, 150, 200, 250, 300, 350, 400], "Ni in a cycle": [0, 0, 0, 0, 0, 0.033, 0.048], "Al in a cycle": [0, 0, 0, 0, 0, -0.0073, 0.016], "Ni from the precursor alone, with no sink for its carbon": [0, 0, 0, 0, 0, 0.013, 0.014], "Ni from the precursor alone, if its residues can form solids, and its carbon graphite, with no barrier": [0, 0, 0, 0, 0, 0.013, 0.017], "still_changing_in_the_last_cycle": "400 to 475 °C", "earlier_cycles_that_did_grow_where_the_last_doesn't,_if_ten_or_more": {"400 °C": 15}, "C left in broken ligands by its first dose": [0, 0, 0, 0, 0, 0.025, 0.37], "at_400_°C_where_the_cycles_give_no_growth": {"left_on_each_nm2": {"O*": 7.9, "Ni*": 2.6}, "most_limiting_step": "None was found within a few cycles, but making NO* → NO(g) ten times faster both ways helps later. Over the last 20 of 200 more cycles the mean growth is 0.035 with that haste, and 0.013 without. No other step was followed so long."}}, "rev-vdW-DF2, if every adsorbate crowds every other": {"50 to 300 °C": "no growth of NiAl, with solid AlN favoured", "325 to 475 °C": "no growth of NiAl, with solid Al2O3 favoured", "500 to 625 °C": "self-limited growth, off the film's composition, with solid Al2O3 favoured", "650 °C": "self-limited growth, off the film's composition"}, "rev-vdW-DF2, if a metal atom can join or leave the film with one halogen, as at a kink": {"50 to 175 °C": "no growth of NiAl, with solid AlN favoured", "200 to 350 °C": "no growth of NiAl, with solid Al2O3 favoured", "375 °C": "no growth of NiAl, with solid Al2O3 favoured; a dose converts or removes nearly all of the main solid within reach, so the amounts may depend on that assumed depth", "400 to 425 °C": "no growth of NiAl, with solid Al2O3 favoured", "450 to 525 °C": "self-limited growth, off the film's composition, with solid Al2O3 favoured", "550 °C": "self-limited growth, off the film's composition, with solid Al2O3 favoured; a dose converts or removes nearly all of the main solid within reach, so the amounts may depend on that assumed depth", "575 °C": "self-limited growth, off the film's composition, with solid Al2O3 favoured", "600 to 650 °C": "self-limited growth, off the film's composition"}}, "one_simulated_cycle": {"about": "Cycle 79 of rev-vdW-DF2's simulation at 450 °C, on each nm². Only the largest amounts are given.", "doses": [{"dose": "NiCp(NO)", "gases_given_off_less_taken_up": {"H2(g)": 0.28, "NiCp(NO)(g)": -0.18, "HCN(g)": 0.014, "NO(g)": 0.0054}, "left_after_its_purge": {"O*": 11, "Ni*": 1.5, "N*": 0.15, "CCHCHCC*": 0.15}, "change_in_solids": {"Ni(s)": 0.078}}, {"dose": "AlCl3", "gases_given_off_less_taken_up": {"AlCl3(g)": -0.34, "AlCl(g)": 0.29, "HCl(g)": 0.14, "HCN(g)": 0.017, "CO(g)": 0.013, "[AlCl3]2(g)": -0.0062}, "left_after_its_purge": {"O*": 11, "Ni*": 1.4, "Cl*": 0.62, "C2*": 0.19, "N*": 0.085, "CCHCHCC*": 0.079}, "change_in_solids": {"Ni(s)": -0.074, "Ni3Al(s)": 0.056}}, {"dose": "H2", "gases_given_off_less_taken_up": {"H2(g)": -0.97, "HCl(g)": 0.62, "C2H2(g)": 0.22, "H2O(g)": 0.16, "NH3(g)": 0.084, "CpH(g)": 0.047, "HCN(g)": 0.046}, "left_after_its_purge": {"O*": 11, "Ni*": 1.4}, "change_in_solids": {}}]}, "simulated_window_up_to_400_°C": {"rev-vdW-DF2": "none", "r²SCAN+rVV10": "none", "optB88-vdW": "none", "RPBE": "none", "agreement": "No functional has one.", "rev-vdW-DF2, if every adsorbate crowds every other": "none", "rev-vdW-DF2, if a metal atom can join or leave the film with one halogen, as at a kink": "none"}}